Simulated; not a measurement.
{"formula": "Rb2NaTlCl4", "space_group": "P2/m", "property": "relaxed structure and formation energy", "method": {"name": "r²SCAN+rVV10", "program": "our DFT code"}, "notes": ["A learned potential took the relaxation's first steps, and DFT finished it. No distortion of lower symmetry was looked for, except any that an order of spins or orbitals brings, so the crystal may be unstable against one.", "The values with spin–orbit coupling rest on a further run, with no atom moved. All the others leave it out. In our tests on six compounds, our DFT code and VASP differed by 0.01 eV per atom on average in the coupling's effect on the formation energy.", "The hull is built from a list of measured and predicted phases of these elements, in the same method. Most of those were relaxed by a learned potential and then loosely by DFT, which in a few left the potential's cell as it was.", "Without spin–orbit coupling, which lowers free atoms of Tl, Pb, Bi and Po, the cohesive energy is too high.", "A label such as Rb1 counts that element's sites, in the structure's order.", "The formation energy is relative to bcc Rb, bcc Na, hcp Tl and Cl₂ molecules.", "Our list of phases has no other structure of this formula, so none was compared.", "Without spin–orbit coupling, the gap in r²SCAN+rVV10 of a halide of Tl or Pb is typically about 10% too narrow.", "With spin–orbit coupling a gap in r²SCAN+rVV10 is usually too narrow, so it needn't be nearer the real one than the gap without."], "values": {"formation_energy_eV_per_atom": -1.934, "energy_above_hull_meV_per_atom": 47, "cohesive_energy_eV_per_atom": 3.23, "band_gap_eV": 4.07, "gap_is_direct": false, "least_direct_gap_eV": 4.2, "density_g_per_cm3": 3.61, "volume_Å3_per_atom": 31.02, "magnetic_order": "none", "formation_energy_with_spin_orbit_eV_per_atom": -1.913, "band_gap_with_spin_orbit_eV": 3.89, "least_direct_gap_with_spin_orbit_eV": 4.01, "dimensions_of_bonding": 3, "is_polar": false, "nearest_neighbours_Å": {"Na–Cl": 2.92, "Tl–Cl": 3.13, "Rb–Cl": 3.16}, "neighbours": {"Rb1": "6 Cl (2 at 3.16 and 4 at 3.17 Å) [RbCl₆ octahedron, angles 84 to 96°]", "Rb2": "6 Cl (4 at 3.32 and 2 at 3.36 Å) [RbCl₆ octahedron, angles 84 to 96°]", "Na": "6 Cl (2 at 2.92 and 4 at 2.98 Å) [NaCl₆ octahedron, angles 84 to 96°]", "Tl": "6 Cl (2 at 3.13 and 4 at 3.14 Å) [TlCl₆ octahedron, angles 82 to 98°]", "Cl1": "2 Na at 2.98 Å, 1 Tl at 3.13 Å and 3 Rb (1 at 3.16 and 2 at 3.32 Å)", "Cl2": "1 Na at 2.92 Å, 2 Tl at 3.14 Å and 3 Rb (2 at 3.17 and 1 at 3.36 Å)"}, "lowest_mixture_of_other_formulas": [{"formula": "RbCl", "space_group": "Pm-3m", "share_of_atoms": 0.5, "formation_energy_eV_per_atom": -2.282, "structure_is_from": "the Materials Project"}, {"formula": "NaCl", "space_group": "Fm-3m", "share_of_atoms": 0.25, "formation_energy_eV_per_atom": -2.147, "structure_is_from": "the Materials Project"}, {"formula": "TlCl", "space_group": "Pm-3m", "share_of_atoms": 0.25, "formation_energy_eV_per_atom": -1.214, "structure_is_from": "the Materials Project"}], "energy_above_that_mixture_meV_per_atom": 47}, "structure": {"cell": {"a": 7.634, "b": 4.425, "c": 7.775, "beta": 109.11}, "sites": [["Rb", "1a", 0, 0, 0], ["Rb", "1f", 0, 0.5, 0.5], ["Na", "1e", 0.5, 0.5, 0], ["Tl", "1g", 0.5, 0, 0.5], ["Cl", "2m", 0.2777, 0, 0.775], ["Cl", "2n", 0.2702, 0.5, 0.2351]], "relaxed_in": "r²SCAN+rVV10", "before_relaxation": {"source": "a calculated one from the Alexandria database", "space_group": "P2/m", "cell": {"a": 7.834, "b": 4.545, "c": 7.894, "beta": 109.23}, "sites": [["Rb", "1a", 0, 0, 0], ["Rb", "1f", 0, 0.5, 0.5], ["Na", "1e", 0.5, 0.5, 0], ["Tl", "1g", 0.5, 0, 0.5], ["Cl", "2m", 0.2743, 0, 0.7714], ["Cl", "2n", 0.2689, 0.5, 0.2361]]}}, "notes_on_the_results": {"notes": ["Through its 6 Cl, Na shares edges with 2 Na and 4 Tl. Through its 6 Cl, Tl shares edges with 4 Na and 2 Tl. That count leaves out Rb.", "The RbCl in the mixture lies 5 meV per atom below its usual form, which is in space group Fm-3m (COD 9009736).", "No moments survive from a start with parallel spins.", "The band gap is indirect, from the zone-boundary point k = (0.5, 0.5, 0) to the zone-boundary point k = (0.5, 0, 0). The least direct gap lies at the zone-boundary point k = (0.5, 0, 0). Here k is in the reciprocal axes of the conventional cell."], "on_the_method": {"known_error": "On compounds with a large volume per atom in our tests, it missed measured formation enthalpies by 0.06 eV per atom and volumes by 1.7% on average. Its competing phases and elements may have used any of our builds. Put on one zero, their energies agreed within 0.13 meV per atom in nine of ten, but about one magnetic run in fifty ended in another state."}}, "run_times": {"relaxation_and_ground_state": ["The learned potential PET-MAD, first guess at the structure, which DFT may not use (8 atoms): 12 s on 4 vCPUs (AMD EPYC).", "Our DFT code, r²SCAN+rVV10 single point, 2 runs (8 atoms): 8 s (32 k-points) and 12 s (36 k-points, spin-polarised) on 4 vCPUs (Intel Xeon).", "Our DFT code, r²SCAN+rVV10 relaxation (8 atoms, 36 k-points, 6 steps): 23 s on 4 vCPUs (Intel Xeon).", "Our DFT code, r²SCAN+rVV10 relaxation (8 atoms, 144 k-points, 2 steps): 6 s on 16 vCPUs (Intel Xeon).", "Our DFT code, r²SCAN+rVV10 single point with band energies (8 atoms, 36 k-points, bands at 110 k-points): 7 s on 16 vCPUs (Intel Xeon).", "Our DFT code, r²SCAN+rVV10 single point with band energies (8 atoms, 36 k-points, bands at 62 k-points): 15 s on 4 vCPUs (Intel Xeon).", "Our DFT code, r²SCAN+rVV10+SOC single point with band energies, 2 runs (8 atoms, 32 k-points): 11 s (bands at 13 k-points) and 14 s (with a search for the band edges over many further k-points) on 16 vCPUs (Intel Xeon).", "Together these used 15 vCPU-minutes."]}}